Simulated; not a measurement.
{"formula": "Rb2Mg(TeO3)2", "space_group": "R-3m", "property": "orbital make-up of the electronic states", "method": {"name": "r²SCAN, with Löwdin's projections of the states", "program": "our DFT code", "known_error": "In our tests on 61 crystals, our DFT code and VASP agreed within 0.05 eV on a centre and 1 point on a share nine times in ten, but another choice of orbitals often changes a share by 10 to 60% of itself, and typically moves a centre by 0.1 eV, or by 0.3 for an early metal's d and 0.7 for a metal's p."}, "notes": ["Our DFT code projects the states on free atoms' orbitals, made orthogonal by Löwdin's method, and our own script averages over energy, so counts and shares are approximate.", "A shell's centre is the mean energy of the middle 80% of its filled states, over all its element's atoms, and its marks are the means around their 10% and 90% points. Its count includes its share of the bonds, so a formally empty shell has one too.", "What a shell has below the lowest energy that is counted, as in the 2s bands of N, O and F, is left out, so its count can be short.", "Energies are from the valence-band top, and states are counted down to −12 eV, or −17 for Rb 4p and Te 5s. A shell may have gaps between its marks, so its centre is a mean and needn't be a level. Weight in a distant band can pull a mark far out, and the centre too.", "The shares of the highest filled and the lowest empty state are means over any states that are degenerate with them. Those within 0.3 eV can differ, since a flatter band nearby can outweigh that state.", "The rest of the states lies in shells that aren't named, such as most elements' outer s, or in no orbital, as between the atoms. Most metals' empty p shells aren't projected on, so their neighbours' counts and shares take in part of that weight.", "These states are calculated without spin–orbit coupling, which would split Rb 4p and Te 5p.", "The remaining notes are on the crystal's structure and ground state.", "The gap in r²SCAN is typically 20 to 30% too narrow, by our tests."], "values": {"filled_shells": {"Rb 4p": {"electrons_per_atom": 6.0, "centre_eV": -9.2, "lower_mark_eV": -9.7, "upper_mark_eV": -8.6}, "Te 5s": {"electrons_per_atom": 1.2, "centre_eV": -7.59, "lower_mark_eV": -9.6, "upper_mark_eV": -0.2}, "Te 5p": {"electrons_per_atom": 2.0, "centre_eV": -3.64, "lower_mark_eV": -5.2, "upper_mark_eV": -0.7}, "O 2p": {"electrons_per_atom": 5.1, "centre_eV": -1.86, "lower_mark_eV": -4.7, "upper_mark_eV": -0.4}}, "shares_within_0.3_eV_of_the_valence_band_top_percent": {"O 2p": 72, "Te 5p": 12, "Te 5s": 10, "the rest": 6}, "shares_within_0.3_eV_of_the_conduction_band_bottom_percent": {"Te 5p": 50, "O 2p": 31, "the rest": 19}, "shares_of_the_highest_filled_state_percent": {"O 2p": 71, "Te 5p": 13, "Te 5s": 11, "the rest": 5}, "shares_of_the_lowest_empty_state_percent": {"Te 5p": 47, "O 2p": 34, "the rest": 18}}, "structure": {"cell": {"a": 5.843, "c": 19.674}, "sites": [["Rb", "6c", 0, 0, 0.1856], ["Mg", "3a", 0, 0, 0], ["Te", "6c", 0, 0, 0.3606], ["O", "18h", 0.1661, 0.8339, 0.5981]], "relaxed_in": "r²SCAN", "starting_structure": "a calculated one, made by putting other elements into a structure from the Materials Project or the Crystallography Open Database and relaxing it with the learned potential PET-OMat"}, "ground_state": {"method": "r²SCAN", "program": "our DFT code", "energy_above_hull_meV_per_atom": 24, "magnetic_order": "none"}, "notes_on_the_results": {"notes": ["The highest energy at which Rb 4p holds most of the states is −8.71 eV, with no empty range between that and the next filled states."]}, "run_times": {"this_property": ["Our DFT code, r²SCAN single point with density of states (11 atoms, 5×5×5 k-mesh, 12×12×12 k-mesh for the density of states): 17 s on 16 vCPUs (Intel Xeon)."]}}